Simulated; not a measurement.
{"formula": "NaLiTcF6", "space_group": "P-31c", "property": "magnetic ordering temperature, exchange couplings and magnons", "method": {"name": "r²SCAN fit to collinear orders' energies, with a classical Monte Carlo", "program": "The DFT code and UppASD 6.0.2", "known_error": "On insulators in our tests, it came within a quarter of the measured ordering temperature for 8 of 17, and was mostly too high."}, "notes": ["These values belong to the calculated collinear order, which may well not be the real one, and another order would have others.", "The couplings are from the energies of collinear orders, with the relaxed crystal held. 10 runs were made, in cells of up to 36 atoms. The k-meshes have 24 to 48 points.", "The model leaves out anisotropy, which can hold a collinear order against a small gain.", "The Curie–Weiss temperature is much rougher than an ordering temperature, and can have the wrong sign where couplings compete.", "A coupling's neighbours are the number of such pairs that an atom of its first site has, on average.", "With the same couplings, quantum spins S would have mean-field and Curie–Weiss temperatures (S + 1)/S times as large as these classical ones.", "The remaining notes are on the crystal's structure and ground state.", "r²SCAN can choose the wrong magnetic order, or give one to a crystal that really has none."], "caution": "The crystal's structure or ground state is in some doubt; see the notes after the results.", "values": {"curie_temperature_K": null, "mean_field_temperature_K": null, "curie_weiss_temperature_K": 0.074, "model_keeps_the_order": false, "magnon_bandwidth_meV": null, "mean_spins_with_what_they_induce_μB": {"Tc": 3.0}, "chief_couplings": [{"pair": "Tc–Tc", "distance_Å": 5.19, "neighbours": 6, "J_meV": -0.01}, {"pair": "Tc–Tc", "distance_Å": 5.72, "neighbours": 6, "J_meV": 0.01}, {"pair": "Tc–Tc", "distance_Å": 7.72, "neighbours": 6, "J_meV": 0.0}]}, "structure": {"cell": {"a": 5.189, "c": 9.749}, "sites": [["Na", "2b", 0, 0, 0], ["Li", "2c", "1/3", "2/3", 0.25], ["Tc", "2d", "2/3", "1/3", 0.25], ["F", "12i", 0.0121, 0.362, 0.6407]], "relaxed_in": "r²SCAN", "starting_structure": "a calculated one from the Alexandria database"}, "ground_state": {"method": "r²SCAN", "program": "dft", "energy_above_hull_meV_per_atom": 8, "magnetic_order": "ferromagnetic", "kind_of_order_is_decided_in_this_method": false}, "notes_on_the_results": {"notes": ["They are fitted to E = −Σ J e·e over pairs of unit vectors, so a positive J favours parallel spins. There are 3 couplings, out to 7.7 Å, which take in those of longer bonds. The fit misses the energies by 0.00 meV per spin, where those energies span 0.09 meV per spin.", "All of one atom's couplings add up to: Tc +0.02 meV.", "Cooled in UppASD, the model ends in a spiral with a period of about 10 Å, 0.02 meV per spin below this order. That gain is 61.8% of the cooled state's energy. In that state the Tc–Tc pairs at 5.19 Å that are parallel in this order have a mean cosine of −0.27, and the Tc–Tc pairs at 5.72 Å that are parallel in this order have a mean cosine of +0.39.", "In a classical Monte Carlo (UppASD) the cooled state orders at 0.07 K, against 0.19 K in mean field. Since that state isn't the collinear order that was calculated, neither of its temperatures is given as a value.", "The remaining notes are on the crystal's structure and ground state.", "The magnetic order is undecided, since the lowest states are too close to rank with confidence.", "Without a U, the gap in r²SCAN of a compound with moments on an open d shell can be several times too narrow."]}, "run_times": {"this_property": ["r²SCAN single point, 2 runs (18 atoms, 48 k-points, spin-polarised): 12 to 17 s each on 4 vCPUs (Intel Xeon).", "r²SCAN single point, 8 runs (36 atoms, spin-polarised): from 5 s (48 k-points) to 16 s (24 k-points) on 16 vCPUs, summing to 82 s.", "UppASD, classical Heisenberg Monte Carlo temperature scan with the model's ground state (2 spins and 18 couplings per cell, supercells of some thousands of spins): 28 s on 16 vCPUs (Intel Xeon).", "Together these used 31 vCPU-minutes."]}}